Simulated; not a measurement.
{"formula": "TaO(PO4)", "space_group": "Pnma", "property": "elastic stiffness", "method": {"name": "r²SCAN, from the stresses under strains of about 1% with the atoms relaxed, at 0 K", "program": "dft", "known_error": "In our tests of r²SCAN on semiconductors and insulators without moments, the bulk modulus was typically 6% from the measured one (167 crystals), and the shear modulus 4%, mostly too high (57)."}, "notes": ["The constants are the independent ones, in Voigt's notation, with x along a and y in the plane of a and b.", "The first three moduli are a polycrystal's, as Hill's means of Reuss's and Voigt's bounds, and they give the sound speeds and the Debye temperature. The hydrostatic bulk modulus is a single crystal's, in the limit of zero pressure. The minimum conductivity is Cahill's estimate of what vibrations alone would carry in the same solid fully disordered, at high temperature, and isn't the crystal's.", "An elastically stable crystal can still have unstable vibrations.", "The values leave out spin–orbit coupling.", "The remaining notes are on the crystal's structure and ground state.", "In a wide-gap oxide of Ti, V, Nb, Ta, Mo or W, the gap in r²SCAN is typically 0 to 15% below the measured edge of absorption, by our tests."], "values": {"bulk_modulus_GPa": 162, "shear_modulus_GPa": 65.0, "young_modulus_GPa": 172, "poisson_ratio": 0.32, "elastically_stable": true, "elastic_constants_GPa": {"C11": 281, "C12": 105, "C13": 129, "C22": 245, "C23": 121, "C33": 224, "C44": 87.5, "C55": 66.4, "C66": 47.9}, "density_g_per_cm3": 4.75, "hydrostatic_bulk_modulus_GPa": 161, "bulk_modulus_bounds_GPa": [161, 162], "shear_modulus_bounds_GPa": [63.3, 66.7], "universal_anisotropy_index": 0.28, "bulk_over_shear_modulus": 2.49, "young_moduli_along_x_y_z_GPa": [200, 173, 140], "linear_compressibilities_along_x_y_z_per_TPa": [1.67, 2.23, 2.3], "longitudinal_sound_speed_km_per_s": 7.24, "transverse_sound_speed_km_per_s": 3.7, "mean_sound_speed_km_per_s": 4.15, "debye_temperature_K": 505, "minimum_lattice_thermal_conductivity_W_per_m_K": 1.4}, "structure": {"cell": {"a": 11.329, "b": 5.366, "c": 6.721}, "sites": [["Ta", "4c", 0.0625, 0.25, 0.1684], ["P", "4c", 0.346, 0.25, 0.9724], ["O", "4a", 0, 0, 0], ["O", "4c", 0.215, 0.25, 0.0295], ["O", "4c", 0.4186, 0.25, 0.1647], ["O", "8d", 0.1278, 0.5155, 0.3533]], "relaxed_in": "r²SCAN", "starting_structure": "a calculated one from the Materials Project"}, "ground_state": {"method": "r²SCAN", "program": "dft", "energy_above_hull_meV_per_atom": 0, "magnetic_order": "none"}, "notes_on_the_results": {"notes": ["The remaining notes are on the crystal's structure and ground state.", "The crystal's relaxation began in space group P2_1/m with 28 atoms in the primitive cell, and ended within 0.03 Å of the higher symmetry of space group Pnma."]}, "run_times": {"this_property": ["r²SCAN relaxation in a fixed cell for the elastic constants, 9 runs (28 atoms, 48 k-points): from 8 s (1 step) to 42 s (8 steps) on 16 vCPUs, summing to 3.9 min."]}}